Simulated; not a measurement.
{"formula": "YCoAl2", "space_group": "Cmmm", "property": "altermagnetism and spin splitting", "method": {"name": "r²SCAN", "program": "dft", "known_error": "Its classing of a given order agreed with a second analysis for all 137 antiferromagnets in our tests, so it is as sure as the calculated order and structure."}, "notes": ["The remaining notes are on the crystal's structure and ground state.", "r²SCAN puts the magnetic metals Cr, Fe and Co too low in energy beside many of their compounds, so one that has been made can seem unstable, most of all where that element is among its competing phases.", "r²SCAN can give a metal moments that are too large, or that the real one lacks, and can choose the wrong order."], "values": {"is_altermagnet": false, "largest_spin_moment_within_a_sphere_μB": 1.15}, "structure": {"cell": {"a": 4.142, "b": 18.084, "c": 3.934}, "sites": [["Y", "4i", 0, 0.3573, 0], ["Co", "4j", 0, 0.0734, 0.5], ["Al", "2a", 0, 0, 0], ["Al", "2c", 0.5, 0, 0.5], ["Al", "4j", 0, 0.2081, 0.5]], "relaxed_in": "r²SCAN", "starting_structure": "a calculated one from the Open Quantum Materials Database"}, "ground_state": {"method": "r²SCAN", "program": "dft", "energy_above_hull_meV_per_atom": 69, "magnetic_order": "antiferromagnetic"}, "notes_on_the_results": {"notes": ["In the calculated order, spins are opposed in all of the Co–Co pairs at 2.66 Å. The real crystal's pattern can be another.", "It isn't an altermagnet, since a translation takes one spin's atoms to the other's, which makes the two spins' bands the same at every k-point. None of the orders that were searched is one.", "The remaining notes are on the crystal's structure and ground state.", "Another structure of this formula, one from the Materials Project in space group Cmcm, lies 54 meV per atom below the crystal."]}}